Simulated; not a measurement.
{"formula": "Y5Mg24", "space_group": "I-43m", "property": "shifts of the vibrations at Γ with pressure", "method": {"name": "harmonic modes at Γ, from force constants by displacements in r²SCAN, in cells with 2% less and more volume, with the shape and atoms relaxed, in the same magnetic order", "program": "The DFT code, with our own scripts for the modes and their slopes", "known_error": "In our only test on a metal, Sb, the slope was nearly twice the measured one, while in 14 insulators without moments, half of 62 measured slopes, all under 10 cm⁻¹ per GPa, were met within 0.4."}, "notes": ["A Grüneisen parameter is −d ln ν/d ln V, and a slope is that times the frequency over the bulk modulus, both at zero pressure and 0 K.", "In our tests, two codes' Grüneisen parameters differed by up to 0.15 for lines above 170 cm⁻¹, and mostly by up to 0.4 for those from 90 to 150, and none under 90 was compared. For a line near 90 cm⁻¹ that pressure softens fast, they were −5.9 and −4.4.", "In our tests on 20 non-magnetic metals in r²SCAN, 1.5 times the k-points along each axis changed the highest line's Grüneisen parameter by 3% or less in 18, and by 10 and 14% in the other two.", "The k-points can move a metal's low modes far: in our tests a denser mesh raised one by half in one metal, and made a large imaginary one real in another."], "caution": "Some of these results are doubtful; see the notes after them.", "values": {"highest_mode_slope_cm-1_per_GPa": 8.8, "highest_mode_gruneisen_parameter": 1.26, "least_gruneisen_parameter_of_modes_from_50_cm-1": 1.0, "modes": [{"frequency_cm-1": 85, "symmetry": "T1", "allowed_in": "neither Raman nor infrared", "gruneisen_parameter": 1.0, "slope_cm-1_per_GPa": 2.1, "kinetic_energy_and_motion": "Y 56%, Mg 44%"}, {"frequency_cm-1": 88, "symmetry": "T2", "allowed_in": "Raman and infrared", "gruneisen_parameter": 1.0, "slope_cm-1_per_GPa": 2.2, "kinetic_energy_and_motion": "Y 55%, Mg 45%"}, {"frequency_cm-1": 92, "symmetry": "E", "allowed_in": "Raman", "gruneisen_parameter": 1.1, "slope_cm-1_per_GPa": 2.4, "kinetic_energy_and_motion": "Y 80%, Mg 20%"}, {"frequency_cm-1": 99, "symmetry": "A1", "allowed_in": "Raman", "gruneisen_parameter": 1.1, "slope_cm-1_per_GPa": 2.5, "kinetic_energy_and_motion": "Y 91%"}, {"frequency_cm-1": 114, "symmetry": "T2", "allowed_in": "Raman and infrared", "gruneisen_parameter": 1.0, "slope_cm-1_per_GPa": 2.8, "kinetic_energy_and_motion": "Y 78%, Mg 22%"}, {"frequency_cm-1": 114, "symmetry": "T1", "allowed_in": "neither Raman nor infrared", "gruneisen_parameter": 1.5, "slope_cm-1_per_GPa": 4.2, "kinetic_energy_and_motion": "Mg 72%, Y 28%"}, {"frequency_cm-1": 116, "symmetry": "T2", "allowed_in": "Raman and infrared", "gruneisen_parameter": 1.2, "slope_cm-1_per_GPa": 3.5, "kinetic_energy_and_motion": "Mg 61%, Y 39%"}, {"frequency_cm-1": 119, "symmetry": "T2", "allowed_in": "Raman and infrared", "gruneisen_parameter": 1.3, "slope_cm-1_per_GPa": 3.7, "kinetic_energy_and_motion": "Mg 56%, Y 44%"}, {"frequency_cm-1": 121, "symmetry": "A2", "allowed_in": "neither Raman nor infrared", "gruneisen_parameter": 2.1, "slope_cm-1_per_GPa": 6.1, "kinetic_energy_and_motion": "Mg 100%"}, {"frequency_cm-1": 128, "symmetry": "E", "allowed_in": "Raman", "gruneisen_parameter": 1.5, "slope_cm-1_per_GPa": 4.5, "kinetic_energy_and_motion": "Mg 95%"}, {"frequency_cm-1": 129, "symmetry": "T1", "allowed_in": "neither Raman nor infrared", "gruneisen_parameter": 1.4, "slope_cm-1_per_GPa": 4.2, "kinetic_energy_and_motion": "Mg 100%"}, {"frequency_cm-1": 137, "symmetry": "T1", "allowed_in": "neither Raman nor infrared", "gruneisen_parameter": 1.4, "slope_cm-1_per_GPa": 4.7, "kinetic_energy_and_motion": "Mg 100%"}, {"frequency_cm-1": 151, "symmetry": "T1", "allowed_in": "neither Raman nor infrared", "gruneisen_parameter": 1.4, "slope_cm-1_per_GPa": 5.2, "kinetic_energy_and_motion": "Mg 100%"}, {"frequency_cm-1": 154, "symmetry": "A1", "allowed_in": "Raman", "gruneisen_parameter": 1.7, "slope_cm-1_per_GPa": 6.4, "kinetic_energy_and_motion": "Mg 97%"}, {"frequency_cm-1": 154, "symmetry": "T2", "allowed_in": "Raman and infrared", "gruneisen_parameter": 1.5, "slope_cm-1_per_GPa": 5.8, "kinetic_energy_and_motion": "Mg 82%, Y 18%"}, {"frequency_cm-1": 161, "symmetry": "T2", "allowed_in": "Raman and infrared", "gruneisen_parameter": 1.3, "slope_cm-1_per_GPa": 5.2, "kinetic_energy_and_motion": "Mg 97%"}, {"frequency_cm-1": 164, "symmetry": "T2", "allowed_in": "Raman and infrared", "gruneisen_parameter": 1.4, "slope_cm-1_per_GPa": 5.6, "kinetic_energy_and_motion": "Mg 97%"}, {"frequency_cm-1": 166, "symmetry": "A2", "allowed_in": "neither Raman nor infrared", "gruneisen_parameter": 1.2, "slope_cm-1_per_GPa": 4.8, "kinetic_energy_and_motion": "Mg 100%"}, {"frequency_cm-1": 167, "symmetry": "T1", "allowed_in": "neither Raman nor infrared", "gruneisen_parameter": 1.2, "slope_cm-1_per_GPa": 5.0, "kinetic_energy_and_motion": "Mg 91%"}, {"frequency_cm-1": 168, "symmetry": "E", "allowed_in": "Raman", "gruneisen_parameter": 1.8, "slope_cm-1_per_GPa": 7.4, "kinetic_energy_and_motion": "Mg 90%"}, {"frequency_cm-1": 178, "symmetry": "E", "allowed_in": "Raman", "gruneisen_parameter": 1.56, "slope_cm-1_per_GPa": 6.7, "kinetic_energy_and_motion": "Mg 100%"}, {"frequency_cm-1": 186, "symmetry": "T1", "allowed_in": "neither Raman nor infrared", "gruneisen_parameter": 1.67, "slope_cm-1_per_GPa": 7.6, "kinetic_energy_and_motion": "Mg 99%"}, {"frequency_cm-1": 197, "symmetry": "T2", "allowed_in": "Raman and infrared", "gruneisen_parameter": 1.29, "slope_cm-1_per_GPa": 6.2, "kinetic_energy_and_motion": "Mg 87%"}, {"frequency_cm-1": 200, "symmetry": "T1", "allowed_in": "neither Raman nor infrared", "gruneisen_parameter": 1.41, "slope_cm-1_per_GPa": 6.8, "kinetic_energy_and_motion": "Mg 98%"}, {"frequency_cm-1": 203, "symmetry": "A1", "allowed_in": "Raman", "gruneisen_parameter": 1.29, "slope_cm-1_per_GPa": 6.4, "kinetic_energy_and_motion": "Mg 94%"}, {"frequency_cm-1": 211, "symmetry": "E", "allowed_in": "Raman", "gruneisen_parameter": 1.64, "slope_cm-1_per_GPa": 8.4, "kinetic_energy_and_motion": "Mg 99%"}, {"frequency_cm-1": 212, "symmetry": "T2", "allowed_in": "Raman and infrared", "gruneisen_parameter": 1.53, "slope_cm-1_per_GPa": 7.8, "kinetic_energy_and_motion": "Mg 99%"}, {"frequency_cm-1": 245, "symmetry": "E", "allowed_in": "Raman", "gruneisen_parameter": 1.26, "slope_cm-1_per_GPa": 7.5, "kinetic_energy_and_motion": "Mg 99%"}, {"frequency_cm-1": 254, "symmetry": "T2", "allowed_in": "Raman and infrared", "gruneisen_parameter": 1.4, "slope_cm-1_per_GPa": 8.6, "kinetic_energy_and_motion": "Mg 99%"}, {"frequency_cm-1": 258, "symmetry": "T1", "allowed_in": "neither Raman nor infrared", "gruneisen_parameter": 1.44, "slope_cm-1_per_GPa": 9.0, "kinetic_energy_and_motion": "Mg 97%"}, {"frequency_cm-1": 263, "symmetry": "A1", "allowed_in": "Raman", "gruneisen_parameter": 1.33, "slope_cm-1_per_GPa": 8.5, "kinetic_energy_and_motion": "Mg 100%"}, {"frequency_cm-1": 273, "symmetry": "T2", "allowed_in": "Raman and infrared", "gruneisen_parameter": 1.4, "slope_cm-1_per_GPa": 9.3, "kinetic_energy_and_motion": "Mg 99%"}, {"frequency_cm-1": 275, "symmetry": "T2", "allowed_in": "Raman and infrared", "gruneisen_parameter": 1.26, "slope_cm-1_per_GPa": 8.4, "kinetic_energy_and_motion": "Mg 100%"}, {"frequency_cm-1": 276, "symmetry": "E", "allowed_in": "Raman", "gruneisen_parameter": 1.36, "slope_cm-1_per_GPa": 9.1, "kinetic_energy_and_motion": "Mg 98%"}, {"frequency_cm-1": 288, "symmetry": "A1", "allowed_in": "Raman", "gruneisen_parameter": 1.26, "slope_cm-1_per_GPa": 8.8, "kinetic_energy_and_motion": "Mg 99%"}], "bulk_modulus_GPa": 41}, "structure": {"cell": {"a": 11.255}, "sites": [["Y", "2a", 0, 0, 0], ["Y", "8c", 0.1876, 0.1876, 0.1876], ["Mg", "24g", 0.09, 0.09, 0.7189], ["Mg", "24g", 0.1438, 0.1438, 0.4683]], "relaxed_in": "r²SCAN", "starting_structure": "a calculated one from the Materials Project"}, "ground_state": {"method": "r²SCAN", "program": "dft", "energy_above_hull_meV_per_atom": 10, "magnetic_order": "ferromagnetic", "kind_of_order_is_decided_in_this_method": false}, "notes_on_the_results": {"notes": ["If it's really a metal, free electrons largely hide the infrared lines.", "A separate calculation of its harmonic spectrum, by frozen waves, found no imaginary mode at its own wavevectors.", "The remaining notes are on the crystal's structure and ground state.", "The magnetic order is undecided, since the lowest states are too close to rank with confidence. DFT often gives a metal weak moments that the real one lacks, so this one's may not be real."]}, "run_times": {"this_property": ["r²SCAN relaxation in a fixed cell, 3 runs (29 atoms, 5×5×5 k-mesh, spin-polarised, 3 steps): 2.0 to 2.3 min each on 16 vCPUs (AMD EPYC), summing to 6.4 min.", "r²SCAN finite-difference Γ-point phonons with their ground state, 3 runs (29 atoms, 5×5×5 k-mesh, spin-polarised): 15 to 31 min each on 16 vCPUs (AMD EPYC), summing to 64 min.", "Together these used 19 vCPU-hours."]}}